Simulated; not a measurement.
{"formula": "Rh2IrSn4", "space_group": "C2/m", "property": "Mössbauer parameters", "of": {"nucleus": "119Sn"}, "method": {"name": "r²SCAN", "program": "dft", "known_error": "In our tests its isomer shifts missed 27 measured ones by 0.12 mm/s on average, and its splittings were typically a quarter off, and too large for tin(II)."}, "notes": ["The parameters are for atoms at rest. Velocities are for the γ ray of 23.87 keV. The splitting has the sign of eQVzz, for the excited level's tabulated quadrupole moment Q of −132 mb (Stone, IAEA, INDC(NDS)-0833, 2021). A site's number counts its element's sites in the structure's order.", "The isomer shift is against CaSnO₃ or SnO₂, from the density at the nucleus by a straight line that is fitted to the measured shifts of 27 sites. How well it ranks similar crystals hasn't been tested.", "Spin–orbit coupling is left out, which can move the gradients at and beside Ir and Sn. In our tests it moved some heavy elements' by next to nothing, and Bi's in Bi₂Se₃ by over half."], "structure": {"cell": {"a": 13.053, "b": 3.894, "c": 6.302, "beta": 113.06}, "sites": [["Rh", "4i", 0.2451, 0, 0.3024], ["Ir", "2a", 0, 0, 0], ["Sn", "4i", 0.1555, 0, 0.8281], ["Sn", "4i", 0.403, 0, 0.7069]], "relaxed_in": "r²SCAN", "starting_structure": "a calculated one from the Alexandria database"}, "values": {"sites": {"Sn1": {"isomer_shift_mm_per_s": 1.93, "quadrupole_splitting_mm_per_s": 1.79, "Vzz_1e21_V_per_m2": -20.1, "asymmetry": 0.67, "Vzz_axis": "towards a neighbouring Ir"}, "Sn2": {"isomer_shift_mm_per_s": 1.92, "quadrupole_splitting_mm_per_s": -2.23, "Vzz_1e21_V_per_m2": 26.3, "asymmetry": 0.36, "Vzz_axis": "at 89° to its shortest bond (to Rh)"}}, "mean_isomer_shift_mm_per_s": 1.92}, "ground_state": {"method": "r²SCAN", "program": "dft", "energy_above_hull_meV_per_atom": 48, "magnetic_order": "none"}, "notes_on_the_results": {"notes": ["By Löwdin's projections, Sn1's valence shell holds 1.46 s and 2.47 p electrons, of which the p orbital along the axis of Vzz holds 0.95 electrons, and the two across it 0.76 each on average; Sn2's valence shell holds 1.47 s and 2.48 p electrons, of which the p orbital along the axis of Vzz holds 0.68 electrons, and the two across it 0.90 each on average. These counts move charge from anions to cations, so they compare only between sites with like neighbours, and to about 0.03 electron. In our tests such counts followed large changes of a gradient, but not always those of about 10%. In a few test crystals an s electron was worth about +3.6 mm/s of shift, and a p electron −0.4."]}, "run_times": {"this_property": ["r²SCAN single point with electric field gradients, 2 runs (7 atoms): 18 s (1,280 k-points) and 29 s (3,000 k-points) on 16 vCPUs (AMD EPYC).", "r²SCAN single point (7 atoms, 640 k-points): 13 s on 16 vCPUs (AMD EPYC).", "Together these used 16 vCPU-minutes."]}}